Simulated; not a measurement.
{"series": "Core levels after a step on hydroxylated bixbyite In₂O₃(111), with 3.4 bridging OH per nm²: HY replaces a surface OH with Y, releasing H₂O", "what_changes": "the molecule HY", "about": "These values are gathered from the members' own records, and the series may have further members that aren't given here. A pair of members is compared in the methods that have both. The methods disagree on it if two put it in opposite orders, each by more than any stated margin, and it's otherwise too close to tell if one is within that margin. Signs are counted likewise. A percentage is null where the mean size is within the margin. Agreement between methods doesn't show that they're right.", "quantities": [{"quantity": "O 1s binding energy from the clean face's vacuum level, in eV", "methods_and_checks": ["Plane-wave PAW DFT in VASP 6.6.1, as the difference of total energies with and without a core hole, corrected on a surface for the hole's periodic images. Each functional takes the same structure, which r²SCAN+rVV10 in our DFT code relaxed, mostly from a learned potential's proposal. Each element's binding energies are tied to one measured line, so the functionals' agreement on their size shows little, and it's their changes between members that test them. The runs have a frozen core, and on our test molecules r²SCAN's 2p shifts of Al, Si, P and S were on average 6 to 7% larger than all-electron PySCF's, by up to 0.6 eV, and some metals' were off by as large a share or more. A small shift whose initial- and final-state parts nearly cancel can be off by a larger one. A member with unlike atoms of an element gives the sort that its note names. Unless the quantity names an element, that atom can be of another element from one member to the next, as the one that binds comes first. Outside metals each face has its own zero, its vacuum level, so a change of binding energy between faces includes that of their potentials, and spectra wouldn't show it as it stands. Members can differ in their site and coverage, and their own records have the known errors."], "members": [{"member": "AcOH", "note": "1s of O in C2H3O2, bonded to C, and to In of the surface", "r²SCAN": 536.15, "HSE06": 536.1, "PBEsol": 536.18}, {"member": "CF₃COOH", "note": "1s of O in C2F3O2, bonded to C, and to In of the surface; its sort is unchecked against measurements", "r²SCAN": 536.71, "HSE06": 536.68, "PBEsol": 536.67}, {"member": "EtOH", "note": "1s of O in C2H5O, bonded to C, and to 2 In of the surface", "r²SCAN": 534.98, "HSE06": 534.94, "PBEsol": 535.09}, {"member": "HCOOH", "note": "1s of O in CHO2, bonded to C, and to In of the surface", "r²SCAN": 536.4, "HSE06": 536.34, "PBEsol": 536.43}, {"member": "H₂O₂", "note": "1s of O in HO2, bonded to O, and to 2 In of the surface; its own record has a doubt. Its energy was slow to settle, probably as electrons drifted into a level that the hole pulls down, so every functional's value may include some or all of that transfer.", "r²SCAN": 536.31, "HSE06": 536.49, "PBEsol": 536.34}, {"member": "MeOH", "note": "1s of O in CH3O, bonded to C, and to 2 In of the surface", "r²SCAN": 535.08, "HSE06": 535.04, "PBEsol": 535.17}, {"member": "MeSO₃H", "note": "1s of O in CH3O3S, bonded to S, and to In of the surface; its sort is unchecked against measurements", "r²SCAN": 536.85, "HSE06": 536.85, "PBEsol": 536.82}], "agreement": {"margin": 0.1, "all methods": {"on_each_member's_sign": {"agree": 7, "disagree": 0}, "on_each_pair's_order": {"agree": 19, "disagree": 0, "too_close_to_tell": 2}}, "HSE06 against r²SCAN": {"on_each_member's_sign": {"agree": 7, "disagree": 0}, "on_each_pair's_order": {"agree": 19, "disagree": 0, "too_close_to_tell": 2}, "mean_difference": -0.00571, "mean_absolute_difference_as_percent_of_the_mean_size": 0.0, "mean_absolute_difference_in_changes_between_members_as_percent_of_their_mean_size": 9.1}, "PBEsol against r²SCAN": {"on_each_member's_sign": {"agree": 7, "disagree": 0}, "on_each_pair's_order": {"agree": 19, "disagree": 0, "too_close_to_tell": 2}, "mean_difference": 0.0314, "mean_absolute_difference_as_percent_of_the_mean_size": 0.0, "mean_absolute_difference_in_changes_between_members_as_percent_of_their_mean_size": 7.6}}}, {"quantity": "C 1s binding energy from the clean face's vacuum level, in eV", "methods_and_checks": ["Plane-wave PAW DFT in VASP 6.6.1, as the difference of total energies with and without a core hole, corrected on a surface for the hole's periodic images. Each functional takes the same structure, which r²SCAN+rVV10 in our DFT code relaxed, mostly from a learned potential's proposal. Each element's binding energies are tied to one measured line, so the functionals' agreement on their size shows little, and it's their changes between members that test them. The runs have a frozen core, and on our test molecules r²SCAN's 2p shifts of Al, Si, P and S were on average 6 to 7% larger than all-electron PySCF's, by up to 0.6 eV, and some metals' were off by as large a share or more. A small shift whose initial- and final-state parts nearly cancel can be off by a larger one. A member with unlike atoms of an element gives the sort that its note names. Unless the quantity names an element, that atom can be of another element from one member to the next, as the one that binds comes first. Outside metals each face has its own zero, its vacuum level, so a change of binding energy between faces includes that of their potentials, and spectra wouldn't show it as it stands. Members can differ in their site and coverage, and their own records have the known errors."], "members": [{"member": "AcOH", "note": "1s of C in C2H3O2, bonded to 2 O and C; its own record has a doubt. Its energy was slow to settle, probably as electrons drifted into a level that the hole pulls down, so every functional's value may include some or all of that transfer.", "r²SCAN": 293.0, "HSE06": 293.28, "PBEsol": 292.84}, {"member": "CF₃COOH", "note": "1s of C in C2F3O2, bonded to 2 O and C; its own record has a doubt; its sort is unchecked against measurements. Its energy was slow to settle, probably as electrons drifted into a level that the hole pulls down, so every functional's value may include some or all of that transfer.", "r²SCAN": 293.37, "HSE06": 293.79, "PBEsol": 293.17}, {"member": "EtOH", "note": "1s of C in C2H5O, bonded to 2 H, O and C", "r²SCAN": 290.51, "HSE06": 290.55, "PBEsol": 290.45}, {"member": "EtSH", "note": "1s of C in C2H5S, bonded to 2 H, C and S; its sort is unchecked against measurements", "r²SCAN": 289.63, "HSE06": 289.65, "PBEsol": 289.63}, {"member": "HCOOH", "note": "1s of C in CHO2, bonded to H and 2 O; its own record has a doubt. Its energy was slow to settle, probably as electrons drifted into a level that the hole pulls down, so every functional's value may include some or all of that transfer.", "r²SCAN": 292.99, "HSE06": 293.29, "PBEsol": 292.78}, {"member": "MeOH", "note": "1s of C in CH3O, bonded to 3 H and O", "r²SCAN": 290.44, "HSE06": 290.47, "PBEsol": 290.33}, {"member": "MeSO₃H", "note": "1s of C in CH3O3S, bonded to 3 H and S; its sort is unchecked against measurements", "r²SCAN": 290.85, "HSE06": 290.92, "PBEsol": 290.76}, {"member": "aniline", "note": "1s of C in C6H6N, bonded to N and 2 C", "r²SCAN": 290.01, "HSE06": 290.15, "PBEsol": 289.98}], "agreement": {"margin": 0.1, "all methods": {"on_each_member's_sign": {"agree": 8, "disagree": 0}, "on_each_pair's_order": {"agree": 26, "disagree": 0, "too_close_to_tell": 2}}, "HSE06 against r²SCAN": {"on_each_member's_sign": {"agree": 8, "disagree": 0}, "on_each_pair's_order": {"agree": 26, "disagree": 0, "too_close_to_tell": 2}, "mean_difference": 0.163, "mean_absolute_difference_as_percent_of_the_mean_size": 0.1, "mean_absolute_difference_in_changes_between_members_as_percent_of_their_mean_size": 10.1}, "PBEsol against r²SCAN": {"on_each_member's_sign": {"agree": 8, "disagree": 0}, "on_each_pair's_order": {"agree": 26, "disagree": 0, "too_close_to_tell": 2}, "mean_difference": -0.108, "mean_absolute_difference_as_percent_of_the_mean_size": 0.0, "mean_absolute_difference_in_changes_between_members_as_percent_of_their_mean_size": 5.4}}}, {"quantity": "shift from the substrate's own line, of a surface atom that the species has changed, in eV", "methods_and_checks": ["Plane-wave PAW DFT in VASP 6.6.1, as the difference of total energies with and without a core hole, corrected on a surface for the hole's periodic images. Each functional takes the same structure, which r²SCAN+rVV10 in our DFT code relaxed, mostly from a learned potential's proposal. Each element's binding energies are tied to one measured line, so the functionals' agreement on their size shows little, and it's their changes between members that test them. The runs have a frozen core, and on our test molecules r²SCAN's 2p shifts of Al, Si, P and S were on average 6 to 7% larger than all-electron PySCF's, by up to 0.6 eV, and some metals' were off by as large a share or more. A small shift whose initial- and final-state parts nearly cancel can be off by a larger one. A member with unlike atoms of an element gives the sort that its note names. Unless the quantity names an element, that atom can be of another element from one member to the next, as the one that binds comes first. Outside metals each face has its own zero, its vacuum level, so a change of binding energy between faces includes that of their potentials, and spectra wouldn't show it as it stands. Members can differ in their site and coverage, and their own records have the known errors."], "members": [{"member": "AcOH", "note": "3d5/2 of surface In bonded to 5 O, and to O of the species", "r²SCAN": 0.12, "HSE06": 0.12, "PBEsol": 0.12}, {"member": "CF₃COOH", "note": "3d5/2 of surface In bonded to 5 O, and to O of the species; its sort is unchecked against measurements", "r²SCAN": 0.21, "HSE06": 0.21, "PBEsol": 0.2}, {"member": "EtOH", "note": "3d5/2 of surface In bonded to 5 O, and to O of the species", "r²SCAN": 0.19, "HSE06": 0.19, "PBEsol": 0.16}, {"member": "EtSH", "note": "3d5/2 of surface In bonded to 5 O, and to S of the species; its sort is unchecked against measurements", "r²SCAN": 0.14, "HSE06": 0.13, "PBEsol": 0.13}, {"member": "HCOOH", "note": "3d5/2 of surface In bonded to 5 O, and to O of the species", "r²SCAN": 0.15, "HSE06": 0.14, "PBEsol": 0.15}, {"member": "H₂O₂", "note": "3d5/2 of surface In bonded to 5 O, and to O of the species", "r²SCAN": 0.44, "HSE06": 0.47, "PBEsol": 0.4}, {"member": "H₂S", "note": "3d5/2 of surface In bonded to 5 O, and to S of the species; its sort is unchecked against measurements", "r²SCAN": 0.21, "HSE06": 0.2, "PBEsol": 0.2}, {"member": "MeOH", "note": "3d5/2 of surface In bonded to 5 O, and to O of the species", "r²SCAN": 0.19, "HSE06": 0.2, "PBEsol": 0.16}, {"member": "MeSO₃H", "note": "3d5/2 of surface In bonded to 5 O, and to O of the species; its sort is unchecked against measurements", "r²SCAN": 0.38, "HSE06": 0.38, "PBEsol": 0.36}, {"member": "NH₃", "note": "3d5/2 of surface In bonded to 5 O, and to N of the species", "r²SCAN": 0.14, "HSE06": 0.14, "PBEsol": 0.13}, {"member": "N₂H₄", "note": "3d5/2 of surface In bonded to 5 O, and to N of the species", "r²SCAN": 0.32, "HSE06": 0.33, "PBEsol": 0.31}, {"member": "aniline", "note": "3d5/2 of surface In bonded to 5 O, and to N of the species", "r²SCAN": 0.13, "HSE06": 0.12, "PBEsol": 0.12}], "agreement": {"margin": 0.1, "all methods": {"on_each_member's_sign": {"agree": 12, "disagree": 0}, "on_each_pair's_order": {"agree": 27, "disagree": 0, "too_close_to_tell": 39}}, "HSE06 against r²SCAN": {"on_each_member's_sign": {"agree": 12, "disagree": 0}, "on_each_pair's_order": {"agree": 28, "disagree": 0, "too_close_to_tell": 38}, "mean_difference": 0.000833, "mean_absolute_difference_as_percent_of_the_mean_size": 3.4, "mean_absolute_difference_in_changes_between_members_as_percent_of_their_mean_size": 10.7}, "PBEsol against r²SCAN": {"on_each_member's_sign": {"agree": 12, "disagree": 0}, "on_each_pair's_order": {"agree": 27, "disagree": 0, "too_close_to_tell": 39}, "mean_difference": -0.015, "mean_absolute_difference_as_percent_of_the_mean_size": 6.9, "mean_absolute_difference_in_changes_between_members_as_percent_of_their_mean_size": 11.9}}}, {"quantity": "S 2p3/2 binding energy from the clean face's vacuum level, in eV", "methods_and_checks": ["Plane-wave PAW DFT in VASP 6.6.1, as the difference of total energies with and without a core hole, corrected on a surface for the hole's periodic images. Each functional takes the same structure, which r²SCAN+rVV10 in our DFT code relaxed, mostly from a learned potential's proposal. Each element's binding energies are tied to one measured line, so the functionals' agreement on their size shows little, and it's their changes between members that test them. The runs have a frozen core, and on our test molecules r²SCAN's 2p shifts of Al, Si, P and S were on average 6 to 7% larger than all-electron PySCF's, by up to 0.6 eV, and some metals' were off by as large a share or more. A small shift whose initial- and final-state parts nearly cancel can be off by a larger one. A member with unlike atoms of an element gives the sort that its note names. Unless the quantity names an element, that atom can be of another element from one member to the next, as the one that binds comes first. Outside metals each face has its own zero, its vacuum level, so a change of binding energy between faces includes that of their potentials, and spectra wouldn't show it as it stands. Members can differ in their site and coverage, and their own records have the known errors."], "members": [{"member": "EtSH", "note": "2p3/2 of S in C2H5S, bonded to C, and to 2 In of the surface; its sort is unchecked against measurements", "r²SCAN": 166.12, "HSE06": 166.14, "PBEsol": 166.26}, {"member": "H₂S", "note": "2p3/2 of S in SH, bonded to H, and to 2 In of the surface; its sort is unchecked against measurements", "r²SCAN": 166.46, "HSE06": 166.47, "PBEsol": 166.52}, {"member": "MeSO₃H", "note": "2p3/2 of S in CH3O3S, bonded to 3 O and C; its sort is unchecked against measurements", "r²SCAN": 173.3, "HSE06": 173.5, "PBEsol": 172.89}], "agreement": {"margin": 0.1, "all methods": {"on_each_member's_sign": {"agree": 3, "disagree": 0}, "on_each_pair's_order": {"agree": 3, "disagree": 0}}, "HSE06 against r²SCAN": {"on_each_member's_sign": {"agree": 3, "disagree": 0}, "on_each_pair's_order": {"agree": 3, "disagree": 0}, "mean_difference": 0.0767, "mean_absolute_difference_as_percent_of_the_mean_size": 0.0, "mean_absolute_difference_in_changes_between_members_as_percent_of_their_mean_size": 2.6}, "PBEsol against r²SCAN": {"on_each_member's_sign": {"agree": 3, "disagree": 0}, "on_each_pair's_order": {"agree": 3, "disagree": 0}, "mean_difference": -0.07, "mean_absolute_difference_as_percent_of_the_mean_size": 0.1, "mean_absolute_difference_in_changes_between_members_as_percent_of_their_mean_size": 7.7}}}, {"quantity": "N 1s binding energy from the clean face's vacuum level, in eV", "methods_and_checks": ["Plane-wave PAW DFT in VASP 6.6.1, as the difference of total energies with and without a core hole, corrected on a surface for the hole's periodic images. Each functional takes the same structure, which r²SCAN+rVV10 in our DFT code relaxed, mostly from a learned potential's proposal. Each element's binding energies are tied to one measured line, so the functionals' agreement on their size shows little, and it's their changes between members that test them. The runs have a frozen core, and on our test molecules r²SCAN's 2p shifts of Al, Si, P and S were on average 6 to 7% larger than all-electron PySCF's, by up to 0.6 eV, and some metals' were off by as large a share or more. A small shift whose initial- and final-state parts nearly cancel can be off by a larger one. A member with unlike atoms of an element gives the sort that its note names. Unless the quantity names an element, that atom can be of another element from one member to the next, as the one that binds comes first. Outside metals each face has its own zero, its vacuum level, so a change of binding energy between faces includes that of their potentials, and spectra wouldn't show it as it stands. Members can differ in their site and coverage, and their own records have the known errors."], "members": [{"member": "NH₃", "note": "1s of N in NH2, bonded to 2 H, and to 2 In of the surface", "r²SCAN": 402.32, "HSE06": 402.36, "PBEsol": 402.4}, {"member": "N₂H₄", "note": "1s of N in H3N2, bonded to H and N, and to 2 In of the surface", "r²SCAN": 403.3, "HSE06": 403.36, "PBEsol": 403.4}, {"member": "aniline", "note": "1s of N in C6H6N, bonded to H and C, and to In of the surface", "r²SCAN": 401.86, "HSE06": 401.86, "PBEsol": 401.95}], "agreement": {"margin": 0.1, "all methods": {"on_each_member's_sign": {"agree": 3, "disagree": 0}, "on_each_pair's_order": {"agree": 3, "disagree": 0}}, "HSE06 against r²SCAN": {"on_each_member's_sign": {"agree": 3, "disagree": 0}, "on_each_pair's_order": {"agree": 3, "disagree": 0}, "mean_difference": 0.0333, "mean_absolute_difference_as_percent_of_the_mean_size": 0.0, "mean_absolute_difference_in_changes_between_members_as_percent_of_their_mean_size": 4.2}, "PBEsol against r²SCAN": {"on_each_member's_sign": {"agree": 3, "disagree": 0}, "on_each_pair's_order": {"agree": 3, "disagree": 0}, "mean_difference": 0.09, "mean_absolute_difference_as_percent_of_the_mean_size": 0.0, "mean_absolute_difference_in_changes_between_members_as_percent_of_their_mean_size": 1.4}}}]}